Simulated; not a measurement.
{"formula": "CsNaUCl6", "space_group": "P-31c", "property": "electric field gradients and quadrupole couplings", "method": {"name": "r²SCAN+U (U = 1 eV on uranium)", "program": "dft", "known_error": "In our tests on 74 crystals, none a known magnet or with a U, 83 quadrupole couplings lay typically 10% from the measured ones, but small ones can be far off, and in four salts with nearly degenerate d orbitals Fe's Mössbauer splittings were mostly 1.6 to 3 times too large."}, "notes": ["The gradients are for atoms at rest. Vzz is the tensor's principal value of largest size. A coupling is the size of eQVzz/h, for the isotope's tabulated quadrupole moment Q (Stone, IAEA, INDC(NDS)-0833, 2021).", "Spin–orbit coupling is left out, which can move the gradients at and beside U. In our tests it moved some heavy elements' by next to nothing, and Bi's in Bi₂Se₃ by over half.", "The gradients are those of the magnetic state, whose order, uneven filling of the orbitals or slight distortion can give a site a gradient or an asymmetry that the structure's symmetry forbids. Where it makes a site's atoms differ, the largest is given. An NQR line leaves out the hyperfine field of that order, which would split it.", "The remaining notes are on the crystal's structure and ground state.", "The ground state's moments on uranium are the spins alone, without the orbital moments that spin–orbit coupling brings. The real moments on uranium, and their order, may be quite different, or they may vanish.", "In our tests on UO₂, CeO₂ and CeF₃, the gap in r²SCAN+U was about 1 to 3 eV too narrow (against the measured gaps in Chen and Kaltsoyannis, J. Phys. Chem. C 126, 11426, 2022; Lukens et al., Chemical Science, 2023; and Itoh et al., Journal of Luminescence, 2009).", "With spin–orbit coupling a gap in r²SCAN+U is usually too narrow, so it needn't be nearer the real one than the gap without.", "r²SCAN+U can choose the wrong magnetic order, or give one to a crystal that really has none."], "caution": "The crystal's structure or ground state is in some doubt; see the notes after the results.", "structure": {"cell": {"a": 7.106, "c": 15.373}, "sites": [["Cs", "2b", 0, 0, 0], ["Na", "2c", "1/3", "2/3", 0.25], ["U", "2d", "2/3", "1/3", 0.25], ["Cl", "12i", 0.0177, 0.3804, 0.6498]], "relaxed_in": "r²SCAN+U (U = 1 eV on uranium)", "starting_structure": "a calculated one from the Alexandria database"}, "values": {"sites": {"Cs": {"Vzz_1e21_V_per_m2": -3.43, "asymmetry": 0.0, "isotope": "133Cs", "quadrupole_coupling_size_MHz": 0.285, "highest_NQR_line_MHz": 0.061}, "Na": {"Vzz_1e21_V_per_m2": 0.074, "asymmetry": 0.0, "isotope": "23Na", "quadrupole_coupling_size_MHz": 0.185, "highest_NQR_line_MHz": 0.093}, "U": {"Vzz_1e21_V_per_m2": null}, "Cl": {"Vzz_1e21_V_per_m2": 3.82, "asymmetry": 0.38, "Vzz_axis": "towards a neighbouring U", "isotope": "35Cl", "quadrupole_coupling_size_MHz": 7.55, "highest_NQR_line_MHz": 3.87}}}, "ground_state": {"method": "r²SCAN+U", "program": "dft", "energy_above_hull_meV_per_atom": 13, "magnetic_order": "ferromagnetic", "kind_of_order_is_decided_in_this_method": false}, "notes_on_the_results": {"notes": ["In 10²¹ V/m², Vzz comes out as +5.47 (asymmetry 0.00) at U. That isn't given as a value, since the f shell may be partly filled, and this calculation can't be relied on for which of its orbitals are filled.", "By Löwdin's projections, Cl's p orbital along the axis of Vzz holds 1.74 electrons, and the two across it 1.85 each on average. These counts move charge from anions to cations, so they compare only between sites with like neighbours, and to about 0.03 electron. In our tests an imbalance of under 0.2 electron followed the gradient poorly.", "The remaining notes are on the crystal's structure and ground state.", "The magnetic order is undecided, since the lowest states are too close to rank with confidence. The spins lie 7.1 Å or more apart and hardly couple, so they would be paramagnetic at all but the lowest temperatures.", "The electrons with a U may settle in several states, and this is the lowest that a search found in this cell."]}, "run_times": {"this_property": ["r²SCAN+U single point with electric field gradients (18 atoms, 75 k-points, spin-polarised): 36 s on 16 vCPUs (Intel Xeon).", "r²SCAN+U single point (18 atoms, 75 k-points, spin-polarised): 40 s on 16 vCPUs (Intel Xeon).", "Together these used 20 vCPU-minutes."]}}